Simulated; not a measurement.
{"formula": "Hf7SiO16", "space_group": "P1", "property": "relaxed structure and formation energy", "method": {"name": "r²SCAN", "program": "dft", "known_error": "On oxides and halides in our tests, it missed measured formation enthalpies by 0.07 eV per atom and volumes by 1% on average. Its competing phases and elements may have used any of our builds. Put on one zero, their energies agreed within 0.13 meV per atom in nine of ten, but about one magnetic run in fifty ended in another state."}, "notes": ["A learned potential took the relaxation's first steps, and DFT finished it. No distortion of lower symmetry was looked for, except any that an order of spins or orbitals brings, so the crystal may be unstable against one.", "The values with spin–orbit coupling rest on a further run, with no atom moved. All the others leave it out.", "The hull is built from a list of measured and predicted phases of these elements, in the same method. Most of those were relaxed by a learned potential and then loosely by DFT, which in a few left the potential's cell as it was.", "In our tests the cohesive energies of 22 transition metals missed by 0.4 eV per atom on average, and a compound carries its elements' errors in proportion.", "A label such as Hf1 counts that element's sites, in the structure's order.", "The formation energy is relative to hcp Hf, diamond Si and O₂ molecules.", "Our list of phases has no other structure of this formula, so none was compared.", "The gap in r²SCAN is typically 20 to 30% too narrow, by our tests."], "caution": "Some of these results are doubtful; see the notes after them.", "structure": {"cell": {"a": 7.308, "b": 7.363, "c": 10.115, "alpha": 84.46, "beta": 84.44, "gamma": 86.27}, "sites": [["Hf", "1a", 0, 0, 0], ["Hf", "1a", 0.001, 0.0224, 0.4892], ["Hf", "1a", 0.1693, 0.2613, 0.2176], ["Hf", "1a", 0.1904, 0.2367, 0.7384], ["Hf", "1a", 0.2032, 0.7298, 0.2293], ["Hf", "1a", 0.228, 0.7095, 0.7061], ["Hf", "1a", 0.4604, 0.0563, 0.499], ["Hf", "1a", 0.4912, 0.4981, 0.9871], ["Hf", "1a", 0.6586, 0.78, 0.2157], ["Hf", "1a", 0.6766, 0.7621, 0.7271], ["Hf", "1a", 0.7004, 0.2385, 0.2254], ["Hf", "1a", 0.7165, 0.2256, 0.7226], ["Hf", "1a", 0.9458, 0.5385, 0.4892], ["Hf", "1a", 0.9725, 0.5509, 0.9833], ["Si", "1a", 0.4914, 0.057, 0.9861], ["Si", "1a", 0.5122, 0.5315, 0.4725], ["O", "1a", 0.0369, 0.7957, 0.3961], ["O", "1a", 0.06, 0.7941, 0.8818], ["O", "1a", 0.1168, 0.48, 0.3279], ["O", "1a", 0.13, 0.9953, 0.1681], ["O", "1a", 0.1518, 0.4655, 0.8297], ["O", "1a", 0.1891, 0.9846, 0.6326], ["O", "1a", 0.2345, 0.5278, 0.0877], ["O", "1a", 0.2478, 0.1097, 0.388], ["O", "1a", 0.2744, 0.0879, 0.9194], ["O", "1a", 0.3, 0.5138, 0.5701], ["O", "1a", 0.4198, 0.6776, 0.3406], ["O", "1a", 0.4312, 0.6714, 0.8288], ["O", "1a", 0.4329, 0.2143, 0.121], ["O", "1a", 0.4512, 0.8421, 0.0863], ["O", "1a", 0.4522, 0.1922, 0.6634], ["O", "1a", 0.4861, 0.7906, 0.5844], ["O", "1a", 0.5375, 0.326, 0.4029], ["O", "1a", 0.5598, 0.2719, 0.898], ["O", "1a", 0.6256, 0.9634, 0.8525], ["O", "1a", 0.6275, 0.9909, 0.3338], ["O", "1a", 0.6497, 0.5068, 0.1398], ["O", "1a", 0.6636, 0.479, 0.6101], ["O", "1a", 0.7225, 0.034, 0.0823], ["O", "1a", 0.7237, 0.6118, 0.3886], ["O", "1a", 0.7485, 0.0155, 0.5985], ["O", "1a", 0.7515, 0.5719, 0.8809], ["O", "1a", 0.9094, 0.2049, 0.3439], ["O", "1a", 0.929, 0.736, 0.1285], ["O", "1a", 0.9363, 0.1663, 0.8379], ["O", "1a", 0.9498, 0.7017, 0.6426], ["O", "1a", 0.9559, 0.2952, 0.0901], ["O", "1a", 0.9846, 0.2883, 0.5984]], "relaxed_in": "r²SCAN", "before_relaxation": {"source": "a calculated one from the Open Quantum Materials Database", "space_group": "P1", "cell": {"a": 7.299, "b": 7.318, "c": 10.088, "alpha": 84.43, "beta": 84.3, "gamma": 86.5}, "sites": [["Hf", "1a", 0, 0, 0], ["Hf", "1a", 0.0011, 0.0201, 0.4899], ["Hf", "1a", 0.169, 0.2599, 0.2169], ["Hf", "1a", 0.1909, 0.2389, 0.7361], ["Hf", "1a", 0.2037, 0.7278, 0.2282], ["Hf", "1a", 0.2232, 0.7073, 0.7078], ["Hf", "1a", 0.4596, 0.0551, 0.4987], ["Hf", "1a", 0.4905, 0.4988, 0.9874], ["Hf", "1a", 0.6582, 0.7777, 0.2158], ["Hf", "1a", 0.6749, 0.757, 0.724], ["Hf", "1a", 0.6987, 0.2377, 0.2272], ["Hf", "1a", 0.7172, 0.2209, 0.7224], ["Hf", "1a", 0.9468, 0.5362, 0.4888], ["Hf", "1a", 0.9676, 0.5493, 0.9855], ["Si", "1a", 0.4924, 0.0547, 0.9855], ["Si", "1a", 0.5095, 0.5375, 0.4773], ["O", "1a", 0.0383, 0.7936, 0.3958], ["O", "1a", 0.0583, 0.7928, 0.8821], ["O", "1a", 0.1181, 0.4775, 0.3284], ["O", "1a", 0.1321, 0.9943, 0.1678], ["O", "1a", 0.148, 0.4643, 0.8324], ["O", "1a", 0.1918, 0.9831, 0.6328], ["O", "1a", 0.2322, 0.5248, 0.087], ["O", "1a", 0.2476, 0.1086, 0.3877], ["O", "1a", 0.2737, 0.0876, 0.9187], ["O", "1a", 0.291, 0.5041, 0.5745], ["O", "1a", 0.4187, 0.6756, 0.3401], ["O", "1a", 0.429, 0.6717, 0.828], ["O", "1a", 0.4341, 0.2147, 0.1226], ["O", "1a", 0.4497, 0.8352, 0.0851], ["O", "1a", 0.4533, 0.1892, 0.6644], ["O", "1a", 0.483, 0.777, 0.5762], ["O", "1a", 0.5375, 0.3255, 0.4052], ["O", "1a", 0.5614, 0.2717, 0.8979], ["O", "1a", 0.6262, 0.9606, 0.8502], ["O", "1a", 0.6267, 0.989, 0.3339], ["O", "1a", 0.6533, 0.5067, 0.1386], ["O", "1a", 0.6643, 0.4791, 0.6145], ["O", "1a", 0.7203, 0.0306, 0.0814], ["O", "1a", 0.7251, 0.612, 0.3894], ["O", "1a", 0.7445, 0.01, 0.5959], ["O", "1a", 0.75, 0.5724, 0.8798], ["O", "1a", 0.9089, 0.2026, 0.3445], ["O", "1a", 0.9299, 0.7355, 0.1304], ["O", "1a", 0.9364, 0.1654, 0.8373], ["O", "1a", 0.9495, 0.7021, 0.6425], ["O", "1a", 0.9538, 0.2912, 0.0902], ["O", "1a", 0.982, 0.2837, 0.5978]]}}, "values": {"formation_energy_eV_per_atom": -3.618, "energy_above_hull_meV_per_atom": 96, "cohesive_energy_eV_per_atom": 7.56, "band_gap_eV": 4.97, "density_g_per_cm3": 9.46, "volume_Å3_per_atom": 11.22, "magnetic_order": "none", "formation_energy_with_spin_orbit_eV_per_atom": -3.614, "band_gap_with_spin_orbit_eV": 4.96, "dimensions_of_bonding": 3, "is_polar": true, "nearest_neighbours_Å": {"Si–O": 1.72, "Hf–O": 1.98}, "neighbours": {"Hf1, Hf3, Hf5, Hf6, Hf7, Hf9 and Hf12": "7 O at 2.00 to 2.43 Å", "Hf2 and Hf14": "6 O at 1.99 to 2.33 Å [HfO₆ octahedron, uneven bonds, angles 73 to 108°; 1 more O at 2.72 to 2.73 Å]", "Hf4 and Hf10": "7 O (6 at 1.99 to 2.23 and 1 at 2.51 to 2.64 Å)", "Hf8 and Hf13": "7 O (6 at 1.98 to 2.42 and 1 at 2.78 to 2.80 Å) [1 more O at 3.02 to 3.11 Å]", "Hf11": "7 O at 2.02 to 2.34 Å", "Si1": "6 O at 1.76 to 2.02 Å [SiO₆ octahedron, uneven bonds, angles 78 to 100°]", "Si2": "6 O (5 at 1.72 to 1.86 and 1 at 2.30 Å) [SiO₆ octahedron, uneven bonds, angles 75 to 102°]", "O1, O3, O4, O5, O8, O15, O20 and O29": "3 Hf at 1.99 to 2.16 Å", "O2, O26 and O27": "3 Hf at 1.99 to 2.22 Å", "O6, O7, O25, O28, O31 and O32": "4 Hf at 2.06 to 2.43 Å", "O9, O11, O17, O18 and O24": "1 Si at 1.72 to 1.81 Å and 2 Hf at 1.98 to 2.21 Å", "O10": "1 Si at 1.76 Å and 3 Hf (1 at 2.10, 1 at 2.64 and 1 at 2.78 Å)", "O12": "3 Hf (1 at 2.01, 1 at 2.02 and 1 at 2.09 Å)", "O13, O22 and O23": "1 Si at 1.86 to 2.02 Å and 3 Hf at 2.10 to 2.51 Å", "O14": "1 Si at 1.82 Å and 3 Hf (1 at 2.10, 1 at 2.35 and 1 at 2.80 Å)", "O16": "3 Hf (1 at 2.07, 1 at 2.09 and 1 at 2.23 Å) and 1 Si at 2.30 Å", "O19": "1 Si at 1.76 Å and 2 Hf at 2.04 and 2.32 Å", "O21 and O30": "3 Hf at 2.03 to 2.23 Å"}, "shortest_distances_of_other_pairs_Å": {"Hf–Si": 3.17, "Hf–Hf": 3.27}, "lowest_mixture_of_other_formulas": [{"formula": "HfO2", "space_group": "P2_1/c", "share_of_atoms": 0.75, "formation_energy_eV_per_atom": -3.802, "structure_is_from": "the Materials Project"}, {"formula": "HfSiO4", "space_group": "I4_1/amd", "share_of_atoms": 0.25, "formation_energy_eV_per_atom": -3.451, "structure_is_from": "the Materials Project"}], "energy_above_that_mixture_meV_per_atom": 96}, "notes_on_the_results": {"notes": ["Its formula gives only the ratio of its atoms. Judged by their distances, some form SiO6 and SiO5 groups.", "Through its 6 to 7 O, each Hf shares edges with 4 to 6 Hf and 0 to 2 Si, and corners with 3 to 7 Hf and 0 to 2 Si. Through its 6 O, each Si shares edges with 4 Hf, and corners with 7 Hf.", "No moments survive from a start with parallel spins.", "Whether the band gap is direct is left open, since the calculated cell is nearly 4 copies of a smaller one, whose bands it folds together."]}, "run_times": {"relaxation_and_ground_state": ["The learned potential PET-MAD, first guess at the structure, which DFT may not use (48 atoms): 23 s on 4 vCPUs (Intel Xeon).", "r²SCAN single point, 3 runs (48 atoms): from 61 s (18 k-points) to 8.8 min (75 k-points) on 4 vCPUs (Intel Xeon), summing to 13 min.", "r²SCAN relaxation (48 atoms, 18 k-points, 6 steps): 2.1 min on 4 vCPUs (Intel Xeon 6975P-C).", "r²SCAN single point with band energies, 2 runs (48 atoms, 18 k-points): 62 s (bands at 36 k-points) and 2.0 min (bands at 72 k-points) on 16 vCPUs (AMD EPYC).", "r²SCAN+SOC single point with band energies (48 atoms, 18 k-points, bands at 11 k-points): 7.2 min on 16 vCPUs (Intel Xeon).", "Together these used 3.7 vCPU-hours."]}}